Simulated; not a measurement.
{"fragment": "CHCHCCHCHCHO", "formula": "C6H5O", "face": "Rh(100)", "about": "Part of a network of reactions for the thermal atomic layer deposition of Rh on itself. The slab was cut from the crystal at rev-vdW-DF2's lattice (a = 3.811 Å), and is 7.6 Å thick, with its lowest 60% of atoms held. In rev-vdW-DF2 its surface energy is 14% above that of the lowest face that was tried, (111). In rev-vdW-DF2's tests of this slab with Cl, CO and an adatom, a finer k-mesh than the energies' moved an energy of adsorption by up to 0.01 eV (0.6%), a wider cell (where the site was the same) by 0.007 eV (0.4%), and more held layers by 0.02 eV (1.1%), where the percentages are of those energies' mean size.", "method": "Plane-wave PAW DFT. rev-vdW-DF2 made the structures and vibrations, from starts that learned potentials proposed, and r²SCAN+rVV10, optB88-vdW and RPBE are single points on those structures. optB88-vdW is close kin to rev-vdW-DF2, so their agreement shows little, and RPBE has no dispersion, so it binds large fragments too weakly. A star marks what is adsorbed. Each fragment is alone in its cell on a clean face, where a film that grows is crowded and rough. Energies are electronic, with no zero-point energy unless they say so. The slab is Rh80, with its lowest 48 atoms held, in a cell of 1.16 nm² by 25 Å, with a dipole correction. Its k-mesh is 2×2 shifted for structures and 3×3 for energies, which are extrapolated from a Gaussian smearing of 0.2 eV. Each energy had a search for lower electronic states. rev-vdW-DF2's also tested for a magnet, and the other methods have spin only where it found one. Free molecules and solids were relaxed in rev-vdW-DF2 too, in cells and meshes of their own, and each method has one cutoff for them and the slab. Atoms count as bonded within 1.22 times the sum of their covalent radii plus 0.1 Å, and hollows of different stacking aren't told apart. Wavenumbers are with the slab held still, so by the reduced mass the stretch of a bond to one of its atoms is too low, by up to about half where that atom is much the lighter.", "search": "The learned potential PET-MAD relaxed 112 starts, which were made by docking it at random sites. It then tried 96 changes to the lowest. Another learned potential relaxed 144 more starts. DFT relaxed 5 of the proposed structures.", "known_errors": ["Against 9 binding energies of H, O and small molecules on Ru, Rh and Ir, derived from measurements, the mean absolute error was 0.33 eV (29% of the mean size) in rev-vdW-DF2, 0.49 (43%) in r²SCAN+rVV10, 0.33 (29%) in optB88-vdW and 0.29 (25%) in RPBE. In rev-vdW-DF2, all of them were too strong. RPBE's error is mostly that of NH₃ and two alkanes, which it binds too weakly or not at all. In rev-vdW-DF2, 7 differences between them of over 0.2 eV (0.61 on average) were 25% off, and 100% had the right sign. So rev-vdW-DF2 missed our pass mark (0.2 eV and 25%, with differences under 50% off and 85% right in sign). Trends between faces are barely tested. No measured case had a halogen, a precursor or a large ligand, or was on Mo or a compound.", "A random 75 early fragments were searched again, about three times as hard and from another seed. In rev-vdW-DF2 that found a state over 0.1 eV lower (3% of a mean formation energy) in 6 of them, by at most 0.8 eV. The larger ones among them had had about 50 to 65 starts on PET-MAD, where later ones have 112."], "first_starts_that_became_something_else_on_PET-MAD": {"CHCCCHCHCHO* + H*": 4, "cyclo[CCHCHCH(O)CHCH]*": 4, "CHCHCCHCCHO* + H*": 3, "CHCHCCHCHCO* + H*": 3, "others": 4}, "formation_energy_eV": {"reaction": "6 CH4(g) + H2O(g) → CHCHCCHCHCHO* + 10.5 H2(g)", "rev-vdW-DF2": 4.91, "r²SCAN+rVV10": 5.27, "optB88-vdW": 5.03, "RPBE": 7.75, "range": "2.84 eV, 49% of their mean size (0.36 eV without RPBE)", "signs": "agree"}, "in_rev-vdW-DF2": {"bonded": "C to 2 Rh (×4); C to 1 Rh (×2); H to 1 Rh; O to 2 Rh", "bonds_to_the_slab_Å": {"C1–Rh(s)": [2.02, 2.09], "C3–Rh(s)": [2.48], "C5–Rh(s)": [2.03, 2.07], "C6–Rh(s)": [2.44, 2.48], "C8–Rh(s)": [2.15, 2.24], "H9–Rh(s)": [1.84], "C10–Rh(s)": [2.27], "O12–Rh(s)": [2.14, 2.25]}, "own_bonds_Å": {"C1–C3": 1.43, "C3–C5": 1.44, "C5–C6": 1.45, "C6–C8": 1.45, "C8–H9": 1.17, "C8–C10": 1.45, "C10–O12": 1.34}, "bader_charge_e": -0.89, "bader_charges_e": {"C1": -0.23, "C3": -0.06, "C5": -0.2, "C6": -0.07, "C8": -0.17, "C10": 0.55, "O12": -1.02}, "work_function_eV": {"clean": 5.37, "with_it": 4.7}, "d_band_centre_of_the_bonded_atoms_when_clean_eV": -1.69, "largest_move_of_a_slab_atom_Å": 0.14, "wavenumbers_cm-1": "118 174 223 258 269 316 356 375 404 428 448 500 537 566 602 732 787 818 859 932 988 1043 1092 1139 1153 1183 1196 1222 1320 1356 1373 2207 2961 2983 2987 2998", "poses_and_their_eV_above_it_on_the_structures_mesh": [["C to 2 Rh (×4); C to 1 Rh (×2); H to 1 Rh; O to 2 Rh", 0.0], ["C to 2 Rh (×2); C to 1 Rh (×4); O to 2 Rh", 0.14], ["C to 2 Rh (×3); C to 1 Rh (×3); H to 1 Rh; O to 2 Rh", 0.14], ["C to 2 Rh (×2); C to 1 Rh (×4); O to 2 Rh", 0.31]], "structure_Å": "C1 0.00 0.00 1.60; H2 0.84 -0.07 2.30; C3 -1.27 -0.51 2.02; H4 -1.28 -1.20 2.88; C5 -2.53 -0.01 1.54; C6 -3.77 -0.64 1.97; H7 -3.72 -1.45 2.71; C8 -5.06 -0.01 1.72; H9 -5.10 1.15 1.83; C10 -6.30 -0.72 1.95; H11 -6.33 -1.57 2.64; O12 -7.49 -0.15 1.70; Rh(s) 0.22 -1.40 0.06; Rh(s) 0.21 1.32 0.08; Rh(s) -2.48 -1.48 0.08; Rh(s) -2.47 1.37 0.06; Rh(s) -5.18 -1.42 0.10; Rh(s) -5.14 1.45 0.02; Rh(s) -7.87 -1.45 0.04; Rh(s) -7.84 1.36 0.07"}, "run_times": ["a search for a fragment's poses with the learned potential PET-MAD (92 atoms): 1,359 s on 16 vCPUs (Intel Xeon).", "relaxations with a learned potential, and not DFT (92 atoms): 32 s on one shared H100.", "rev-vdW-DF2 relaxation of a slab, 6 runs (80 to 92 atoms): 67 to 341 s each on 16 vCPUs (AMD EPYC, Intel Xeon).", "rev-vdW-DF2 single point on a slab, with a search for lower electronic states, 3 runs (80 to 92 atoms): 36 to 509 s each on 16 vCPUs (AMD EPYC).", "r²SCAN+rVV10 single point on a slab, with a search for lower electronic states, 2 runs (80 to 92 atoms): 157 to 292 s each on 16 vCPUs (AMD EPYC).", "optB88-vdW single point on a slab, with a search for lower electronic states, 2 runs (80 to 92 atoms): 61 to 129 s each on 16 vCPUs (AMD EPYC, Intel Xeon).", "RPBE single point on a slab, with a search for lower electronic states, 2 runs (80 to 92 atoms): 142 to 153 s each on 16 vCPUs (Intel Xeon).", "rev-vdW-DF2 force constants of an adsorbate by finite differences in the DFT code, 2 runs (92 atoms): 855 to 1,091 s each on 16 vCPUs (AMD EPYC, Intel Xeon)."]}